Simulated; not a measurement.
{"formula": "La2GeTe", "space_group": "R-3m", "property": "plasma frequency and Fermi velocity", "method": {"name": "r²SCAN+rVV10", "program": "The DFT code and BoltzTraP2 26.3.1", "known_error": "In our tests on 28 metals, its plasma frequencies missed the measured ones by 13% in the median and were mostly too high, most of all in the magnets Fe and FeSn, at 1.7 and 2.6 times the measured."}, "notes": ["BoltzTraP2 interpolated the bands from 1248 irreducible k-points. The sums over the Fermi surface are at 300 K, without spin–orbit coupling. The plasma frequency is Drude's, unscreened. All electrons are taken to have one mean free path λ, which isn't calculated. Correlations that make electrons heavier are left out."], "caution": "Some of these results are doubtful; see the notes after them.", "structure": {"cell": {"a": 4.484, "c": 22.432}, "sites": [["La", "6c", 0, 0, 0.2586], ["Ge", "3a", 0, 0, 0], ["Te", "3b", 0, 0, 0.5]], "relaxed_in": "r²SCAN+rVV10", "starting_structure": "a calculated one from the Alexandria database"}, "values": {"plasma_frequency_eV": 0.93, "rms_fermi_velocity_1e5_m_per_s": 3.69, "resistivity_times_mean_free_path_1e-16_ohm_m2": 229, "lowest_plasma_frequency_eV": 0.8, "highest_plasma_frequency_eV": 0.99, "resistivity_times_mean_free_path_along_best_axis_1e-16_ohm_m2": 207, "resistivity_times_mean_free_path_along_worst_axis_1e-16_ohm_m2": 288}, "ground_state": {"method": "r²SCAN+rVV10", "program": "dft", "energy_above_hull_meV_per_atom": 0, "magnetic_order": "none"}, "notes_on_the_results": {"notes": ["The plasma frequency is 0.99 eV in the ab plane and 0.80 along c, with a root mean square of 0.93. On their own k-mesh, these sums have 0.079 states per eV and atom at the Fermi level.", "The resistivity times λ is 207 × 10⁻¹⁶ Ω m² in the ab plane and 288 along c, with a harmonic mean of 229.", "In this method it has few carriers, whose number rests on a slight overlap of the bands, so these figures are only rough.", "The remaining notes are on the crystal's structure and ground state.", "The ground state's bands, in r²SCAN+rVV10, touch or overlap only slightly, and that functional can close a real gap."]}, "run_times": {"this_property": ["r²SCAN+rVV10 single point with band energies, 2 runs (4 atoms, 392 k-points): 15 s (bands at 88 k-points) and 18 s (bands at 169 k-points) on 4 vCPUs (AMD EPYC).", "r²SCAN+rVV10 single point with band energies, 5 runs (4 atoms, 392 k-points): from 8 s (bands at 320 k-points) to 17 s (bands at 1,248 k-points) on 16 vCPUs (AMD EPYC), summing to 57 s.", "BoltzTraP2, band interpolation and Boltzmann transport, 4 runs (4 atoms, 4 bands): from 3 s (88 irreducible k-points) to 9 s (1,248 irreducible k-points) on 4 vCPUs (Intel Xeon), summing to 19 s.", "Together these used 19 vCPU-minutes."]}}